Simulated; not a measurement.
{"material": "amorphous Sn₆₅In₂₀W₁₅ oxide", "family": "amorphous oxide semiconductors", "design": {"base": "Sn", "second": "In", "second_percent": 20, "third": "W", "third_percent": 15, "fourth": null, "fourth_percent": 0}, "nominal_atomic_percent": {"In": 6.56, "O": 67.21, "Sn": 21.31, "W": 4.92}, "method": "One cell of this glass, which learned potentials quenched from the melt and DFT then relaxed. One cell's values scatter about the glass's. Springs kept the hot anions from pairing. So fast a quench leaves more disorder than a real glass has, and the composition may really crystallise or unmix. VASP then calculated the cells in r²SCAN+rVV10 at one k-point, without spin. A cell counts as relaxed if no force is over 0.15 eV/Å. A learned potential proposes how the ions follow a strain or a field, and directions in which it slides are pinned. That can leave one cell's modulus a fifth too high. The moduli are Voigt's averages, an upper bound. Neighbours are counted within 1.32 times the cation's usual distance to its three nearest anions, and their means are over the cations. The mean bond length averages each kind of bond's median. The formation energy is from the elements' crystals and molecules, whose runs had their own cutoff and k-meshes, with no correction. The electrons' responses are plain r²SCAN's. ε∞ is from our DFT code, by perturbation theory on a 3×3×3 mesh, with the cells as VASP had relaxed them. The ions' part of κ is VASP's, with Born charges from a finite field at one k-point. The spectrum is VASP's, of independent electrons on a 3×3×3 mesh, with the empty bands raised by HSE06's shift. Tauc's line is fitted where α is 30,000 to 200,000 per cm, and no gap is given where it ends well below the cells' lowest transitions. The index is at 633 nm, from our DFT code's ε∞, with that spectrum's dispersion.", "check_against_measurements": {"summary": "Against measurements on dense films and bulk glasses of oxides and oxynitrides, this method's mean error, and its root-mean-square error in a change, were: density 1% low and 5% (45 cases); Young's modulus 18% low and 21% (29 cases); index 1% high and 3% (34 cases); dielectric constant κ 3% low and 37% (76 cases); Tauc gap 13% low and 23% (31 cases, and 1 with no value). Over amorphous materials of all sorts, they were 1% high and 2% for 50 bond lengths, and 1% high and 13% for 53 coordination numbers. No formation energy or thermal conductivity was compared. Those cases had ε∞ from VASP's finite field at one k-point, so the index and κ with our DFT code's ε∞ haven't been compared with measurements.", "properties": {"density": {"bar": "met", "least_change_taken_as_resolved": "12%"}, "Young's modulus": {"bar": "missed, with an error in a change of 21% (23% among films), against a bar of 11% and 64% for predicting no change", "least_change_taken_as_resolved": "26%"}, "refractive index": {"bar": "missed, with an error in a change of 4.1% among films, against a bar of 3.5% and 19% for predicting no change", "least_change_taken_as_resolved": "7%"}, "dielectric constant κ": {"bar": "missed, with an error in a change of 37% (45% among films), against a bar of 15% and 90% for predicting no change", "least_change_taken_as_resolved": "57%"}, "mean bond length": {"bar": "missed, with an error in a change of 2.7% among films, against a bar of 2% and 22% for predicting no change", "least_change_taken_as_resolved": "4%"}, "mean coordination number": {"bar": "missed, with an error in a change of 13% (15% among films), against a bar of 10% and 69% for predicting no change", "least_change_taken_as_resolved": "17%"}}}, "atoms_in_the_cell": {"In": 6, "O": 66, "Sn": 21, "W": 5}, "density_g_per_cm3": 6.6, "youngs_modulus_gpa": 104.431, "mean_coordination": 5.594, "mean_bond_length_angstrom": 2.046, "formation_energy_ev_per_atom": -1.818, "static_dielectric_constant": 14.642, "refractive_index": 2.12, "tauc_gap_ev": 2.927, "bulk_modulus_gpa": 86.933, "shear_modulus_gpa": 40.173, "electronic_dielectric_constant": 4.274, "hse06_gap_between_levels_at_gamma_ev": 2.728, "failures": [], "structure_from_the_learned_potential": {"cubic_cell_side_angstrom": 10.988, "positions_angstrom": {"In": [[3.253, 1.738, 9.973], [9.961, 10.223, 8.115], [3.036, 7.835, 4.862], [8.855, 6.006, 2.242], [0.312, 2.466, 10.727], [2.854, 8.462, 1.624]], "O": [[4.136, 5.426, 0.582], [8.689, 3.454, 2.446], [4.042, 9.848, 0.497], [8.103, 6.006, 9.467], [8.957, 2.955, 5.247], [6.137, 10.184, 2.527], [2.046, 0.214, 6.573], [9.385, 4.029, 8.438], [6.661, 3.177, 10.104], [1.022, 8.109, 6.046], [3.45, 8.681, 6.879], [3.332, 9.498, 3.57], [7.367, 7.446, 1.97], [4.837, 2.151, 7.924], [3.456, 3.744, 9.52], [7.392, 2.497, 7.458], [7.552, 1.154, 0.921], [4.813, 7.736, 1.985], [10.22, 0.77, 0.683], [5.089, 7.039, 4.498], [5.73, 7.614, 10.17], [0.523, 4.171, 6.853], [1.38, 1.835, 8.941], [0.535, 1.954, 4.946], [10.4, 1.144, 7.209], [2.15, 5.857, 5.379], [2.112, 7.35, 10.831], [7.765, 0.474, 5.876], [0.956, 9.374, 8.645], [7.692, 5.077, 6.759], [8.245, 8.896, 7.943], [10.377, 6.345, 3.688], [4.721, 1.037, 2.005], [10.12, 6.613, 0.509], [0.907, 4.544, 10.328], [1.116, 0.461, 2.613], [10.101, 6.365, 6.368], [6.29, 7.673, 6.918], [2.15, 7.093, 3.022], [9.547, 0.421, 3.423], [0.434, 3.888, 2.624], [7.21, 5.081, 1.109], [2.093, 2.188, 0.779], [8.743, 0.536, 9.39], [5.147, 1.107, 10.445], [2.957, 3.098, 6.435], [10.932, 9.11, 3.576], [2.744, 5.857, 8.181], [9.749, 9.371, 10.059], [5.299, 1.4, 5.386], [5.733, 9.643, 4.944], [3.406, 10.712, 8.927], [2.852, 4.0, 3.428], [9.735, 9.79, 5.998], [7.552, 5.478, 4.17], [5.635, 5.322, 8.334], [0.081, 6.785, 8.891], [8.021, 8.156, 4.744], [9.557, 3.609, 10.944], [5.726, 3.143, 3.446], [9.175, 9.64, 1.467], [0.878, 9.334, 1.072], [6.953, 9.953, 10.955], [3.178, 1.485, 4.043], [5.054, 4.482, 5.899], [6.115, 10.614, 7.666]], "Sn": [[7.523, 3.513, 3.978], [1.085, 6.296, 7.075], [1.194, 2.159, 6.889], [7.755, 3.159, 0.709], [4.046, 4.269, 7.712], [1.3, 5.418, 3.548], [7.342, 9.463, 6.196], [6.241, 8.341, 3.343], [9.568, 4.426, 6.479], [7.303, 4.23, 8.617], [10.161, 7.966, 5.047], [10.054, 5.319, 9.927], [7.024, 7.533, 8.769], [0.252, 8.126, 10.555], [9.732, 0.924, 5.324], [2.677, 5.474, 10.281], [4.622, 0.027, 3.798], [6.325, 6.077, 5.697], [1.721, 2.338, 2.84], [4.136, 3.145, 4.683], [5.796, 6.482, 0.806]], "W": [[6.13, 1.288, 7.044], [10.675, 10.381, 2.345], [5.436, 10.889, 0.733], [2.452, 9.905, 7.711], [8.633, 10.825, 0.036]]}}, "structure_relaxed_by_dft": {"cubic_cell_side_angstrom": 10.907, "positions_angstrom": {"In": [[3.187, 1.611, 9.916], [9.989, 10.306, 7.919], [2.969, 7.793, 4.757], [9.0, 6.395, 2.158], [0.25, 2.371, 10.528], [2.964, 8.306, 1.546]], "O": [[4.103, 5.172, 0.691], [8.186, 2.469, 2.692], [4.191, 9.603, 0.363], [8.101, 6.136, 9.619], [8.699, 3.135, 5.171], [6.106, 9.932, 2.35], [1.935, 0.199, 6.417], [9.27, 4.031, 8.498], [6.51, 3.584, 10.383], [1.092, 8.122, 6.118], [3.52, 8.667, 6.741], [3.347, 9.426, 3.418], [7.302, 7.43, 1.883], [4.621, 2.057, 7.713], [3.452, 3.603, 9.445], [7.202, 2.585, 7.626], [7.447, 0.882, 0.636], [4.789, 7.381, 2.162], [10.204, 0.657, 0.726], [5.015, 7.109, 4.758], [5.674, 7.181, 10.194], [0.445, 4.156, 6.825], [1.328, 1.751, 8.788], [0.46, 2.042, 4.732], [10.2, 1.369, 7.003], [2.061, 5.827, 5.288], [2.257, 7.258, 10.661], [7.703, 0.514, 5.886], [0.942, 9.317, 8.61], [7.655, 5.23, 6.946], [8.283, 9.032, 7.861], [10.244, 6.318, 3.776], [4.86, 1.008, 1.827], [10.269, 6.629, 0.528], [0.926, 4.452, 10.276], [1.138, 0.373, 2.675], [10.023, 6.389, 6.369], [6.273, 7.759, 7.205], [2.083, 7.024, 2.919], [9.475, 0.18, 3.385], [0.24, 3.893, 2.534], [7.447, 4.882, 1.683], [1.979, 2.057, 0.756], [9.078, 0.651, 9.36], [5.14, 1.002, 10.23], [2.824, 3.084, 6.209], [0.057, 8.849, 3.507], [2.719, 5.72, 8.1], [9.656, 9.139, 9.908], [5.416, 1.589, 5.161], [5.68, 9.681, 4.845], [3.339, 10.598, 8.772], [2.673, 3.971, 3.323], [9.858, 9.882, 5.88], [7.347, 5.715, 4.416], [5.465, 5.233, 8.145], [0.125, 6.686, 8.833], [7.975, 8.28, 4.734], [9.475, 3.532, 0.104], [5.505, 3.572, 3.171], [9.155, 9.429, 1.42], [0.968, 9.257, 0.977], [7.027, 9.636, 10.471], [3.194, 1.483, 3.867], [4.957, 4.41, 5.821], [6.002, 10.637, 7.59]], "Sn": [[7.338, 3.89, 3.73], [1.078, 6.222, 7.024], [1.126, 2.165, 6.724], [7.73, 2.928, 0.852], [3.922, 4.089, 7.583], [1.193, 5.378, 3.478], [7.156, 9.433, 6.224], [6.204, 8.184, 3.411], [9.406, 4.451, 6.497], [7.198, 4.389, 8.739], [10.082, 8.016, 5.121], [10.013, 5.272, 9.941], [7.126, 7.903, 9.109], [0.425, 8.082, 10.336], [9.51, 1.125, 5.116], [2.734, 5.339, 10.206], [4.635, 0.056, 3.62], [6.095, 6.082, 6.067], [1.545, 2.319, 2.816], [4.09, 3.188, 4.478], [5.808, 6.141, 0.968]], "W": [[6.082, 1.381, 6.91], [10.685, 10.177, 2.334], [5.561, 10.703, 0.583], [2.402, 9.796, 7.532], [8.757, 10.579, 10.852]]}}, "run_times": ["r²SCAN response to a field in our DFT code, 4 runs (98 to 103 atoms): 30 to 35 s each on one H100."]}